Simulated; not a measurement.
{"formula": "Ba2SrMoO6", "space_group": "I4/m", "property": "electric field gradients and quadrupole couplings", "method": {"name": "r²SCAN", "program": "dft", "known_error": "In our tests on 74 crystals, 83 quadrupole couplings of various elements lay typically 10% from the measured ones, and within 25% four times in five, though small ones can be far off."}, "notes": ["The gradients are for atoms at rest. Vzz is the tensor's principal value of largest size. A coupling is the size of eQVzz/h, for the isotope's tabulated quadrupole moment Q (Stone, IAEA, INDC(NDS)-0833, 2021). A site's number counts its element's sites in the structure's order.", "The remaining notes are on the crystal's structure and ground state.", "The gap in r²SCAN is typically 20 to 30% too narrow, by our tests."], "caution": "Some of these results are doubtful; see the notes after them.", "values": {"sites": {"Ba": {"Vzz_1e21_V_per_m2": -11.2, "asymmetry": 0.0, "isotope": "137Ba", "quadrupole_coupling_size_MHz": 64.1, "highest_NQR_line_MHz": 32.1}, "Sr": {"Vzz_1e21_V_per_m2": -0.37, "asymmetry": 0.0, "isotope": "87Sr", "quadrupole_coupling_size_MHz": 2.7, "highest_NQR_line_MHz": 0.45}, "Mo": {"Vzz_1e21_V_per_m2": 1.07, "asymmetry": 0.0, "isotope": "95Mo", "quadrupole_coupling_size_MHz": 0.57, "highest_NQR_line_MHz": 0.171}, "O1": {"Vzz_1e21_V_per_m2": -0.77, "asymmetry": 0.0, "Vzz_axis": "along c (towards a neighbouring Mo)", "isotope": "17O", "quadrupole_coupling_size_MHz": 0.478, "highest_NQR_line_MHz": 0.143}, "O2": {"Vzz_1e21_V_per_m2": -0.74, "asymmetry": 0.81, "Vzz_axis": "at right angles to c", "isotope": "17O", "quadrupole_coupling_size_MHz": 0.459, "highest_NQR_line_MHz": 0.125}}}, "structure": {"cell": {"a": 6.016, "c": 8.695}, "sites": [["Ba", "4d", 0, 0.5, 0.25], ["Sr", "2a", 0, 0, 0], ["Mo", "2b", 0, 0, 0.5], ["O", "4e", 0, 0, 0.2779], ["O", "8h", 0.2266, 0.3344, 0]], "relaxed_in": "r²SCAN", "starting_structure": "a calculated one from the Open Quantum Materials Database"}, "ground_state": {"method": "r²SCAN", "program": "dft", "energy_above_hull_meV_per_atom": 0, "magnetic_order": "none"}, "notes_on_the_results": {"notes": ["By Löwdin's projections, O1's p orbital along the axis of Vzz holds 1.64 electrons, and the two across it 1.64 each on average; O2's p orbital along the axis of Vzz holds 1.65 electrons, and the two across it 1.63 each on average. These counts move charge from anions to cations, so they compare only between sites with like neighbours, and to about 0.03 electron. In our tests an imbalance of under 0.2 electron followed the gradient poorly.", "Where the asymmetry is near 1, Vzz's sign and axis say little."]}, "run_times": {"this_property": ["r²SCAN single point with electric field gradients (10 atoms, 6×6×6 k-mesh): 10 s on 4 vCPUs (AMD EPYC).", "r²SCAN single point (10 atoms, 6×6×6 k-mesh): 13 s on 4 vCPUs (AMD EPYC).", "Together these used 92 vCPU-seconds."]}}